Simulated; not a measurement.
{"formula": "ThFe5", "space_group": "P6/mmm", "property": "magnetocrystalline anisotropy and orbital moments", "method": {"name": "r²SCAN with spin–orbit coupling, in the projected form, by second variation, summed by tetrahedra, without the spins' canting", "program": "dft", "known_error": "On 20 ferromagnetic metals in our tests, given their measured structures and orders, it had the measured easy direction for 16 and the anisotropy constant within a factor of two for 10, but another order can reverse its sign. r²SCAN has no unique form for spins that can tilt. On 60 random magnets with small cells, in the DFT code but with smearing, older PAW data and coarser k-meshes, the spin–orbit part in its multicollinear form, which we trust less, differed from the projected form's by a median of 21%, and had the other sign for 6."}, "notes": ["The anisotropy field is 2K/M, the magnetic hardness is √(K/μ₀M²), and the bound on the energy product is for a coercivity as large as that field.", "With so heavy an element, second variation can be a third off a self-consistent result.", "The anisotropy is for 0 K, and includes the dipolar energy. We haven't tested the orbital moments against measurements.", "An element's sites are numbered as they come in the structure.", "The remaining notes are on the crystal's structure and ground state.", "r²SCAN puts the magnetic metals Cr, Fe and Co too low in energy beside many of their compounds, so one that has been made can seem unstable, most of all where that element is among its competing phases.", "r²SCAN can give a metal moments that are too large, or that the real one lacks, and can choose the wrong order."], "structure": {"cell": {"a": 5.097, "c": 4.07}, "sites": [["Th", "1a", 0, 0, 0], ["Fe", "2c", "1/3", "2/3", 0], ["Fe", "3g", 0.5, 0, 0.5]], "relaxed_in": "r²SCAN", "starting_structure": "a measured one from the Crystallography Open Database"}, "values": {"anisotropy_constant_MJ_per_m3": 21.1, "anisotropy_energy_meV_per_magnetic_atom": 2.4, "easy_axis": "c", "direction_is_clear_of_the_k_point_error": true, "anisotropy_field_T": 36, "magnetic_hardness_parameter": 3.47, "bound_on_the_energy_product_kJ_per_m3": 439, "spin_magnetisation_T": 1.48, "orbital_moments_μB": {"spins along c": {"Th": -0.053, "Fe1": -0.05, "Fe2": 0.059}, "spins along a": {"Th": -0.073, "Fe1": 0.024, "Fe2": 0.032}}}, "ground_state": {"method": "r²SCAN", "program": "dft", "energy_above_hull_meV_per_atom": 17, "magnetic_order": "ferromagnetic"}, "notes_on_the_results": {"notes": ["Spin–orbit coupling is added to the collinear state by second variation. In r²SCAN the spin moments within atomic spheres are Th −0.39, Fe1 2.61, Fe2 2.70 μB. The magnetic atoms are taken to be those of Fe1 and Fe2.", "The easy axis is c. Spins at right angles to it, along a, cost 2.41 meV per magnetic atom more, so K = 21.09 MJ/m³, to within about 0.62 from the k-points and how they are summed.", "In meV per magnetic atom, the energy along a less that along c is made of +2.24 from spin–orbit coupling in second variation with smearing, +0.14 from removing the smearing and +0.03 from the dipolar fields between the atoms (without a sample's shape). Half the change in each element's spin–orbit energy is Th +2.69, Fe −0.57. That splits what two elements cause together equally between them, and would add up to the first part if second order were exact.", "Orbital moments are means over a site's atoms, projected on orthogonalised (Löwdin) atomic orbitals, in second variation, and positive where parallel to the atom's spin.", "The dipolar part is summed over the spin density of the run without spin–orbit coupling. It leaves out each atom's field on itself, taking an atom to be all the points that lie nearest to it.", "In its projected form, r²SCAN sees the spin density only along the direction that is being tested, so a tilt of the spins away from that direction has no exchange field. Symmetry lets the spins cant when they lie along some of these directions. The projected form leaves out the energy of that canting, which can exceed the whole anisotropy, and reverse its sign.", "The finest k-mesh has 4,608 points. The directions' energies are summed on it by tetrahedra, which have no smearing but converge more slowly with the k-mesh. The density, the spin and orbital moments and the elements' shares have a Gaussian smearing of 0.1 eV. The PAW data and the cutoff, of 561 eV, are the defaults of the DFT code."]}, "run_times": {"this_property": ["r²SCAN single point (6 atoms, 576 k-points, spin-polarised): 16 s on 4 vCPUs (Intel Xeon).", "NumPy and SciPy, dipolar sum over the spin density: 3 s on 4 vCPUs (Intel Xeon).", "r²SCAN single point with force-theorem magnetic anisotropy, continued from the converged state (6 atoms, 576 k-points, 4,608-point k-mesh for the non-self-consistent bands, spin-polarised): 2.1 min on 4 vCPUs (Intel Xeon).", "Together these used 9.7 vCPU-minutes."]}}